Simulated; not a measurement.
{"formula": "Tl2BaSnSe4", "space_group": "I-42m", "property": "effective masses", "method": {"name": "r²SCAN+rVV10 without spin–orbit coupling or phonons, as the bare bands' conductivity masses, averaged over each edge's carriers at 300 K", "program": "The DFT code and BoltzTraP2 26.3.1", "known_error": "Without spin–orbit coupling, masses in compounds of Tl, Pb, Bi, Po or At can be far off, and in our tests on two lead chalcogenides were about four times the measured ones or more."}, "notes": ["A carrier's mass is the harmonic mean over directions.", "The distance to the next band is the least at one k-point, among the states within 0.1 eV of the edge.", "Spin–orbit coupling on its heavy atoms can change the masses markedly.", "Coordinates of k are in the reciprocal axes of the conventional cell.", "The remaining notes are on the crystal's structure and ground state.", "Without spin–orbit coupling, a narrow gap in r²SCAN+rVV10 of a compound of Sb, Te, Hg or Tl can be too wide as well as too narrow.", "With spin–orbit coupling a gap in r²SCAN+rVV10 is usually too narrow, so it needn't be nearer the real one than the gap without."], "values": {"electron_mass_mₑ": 0.71, "electron_masses_by_direction_mₑ": {"in the ab plane": 0.74, "along c": 0.67}, "electron_density_of_states_mass_mₑ": 1.1, "effective_density_of_conduction_states_at_300_K_per_cm3": 2.9e+19, "conduction_bottom_at": "near k = (0, 0, 0.74)", "distance_to_the_next_conduction_band_eV": 0.64, "hole_mass_mₑ": 0.4, "hole_masses_by_direction_mₑ": {"in the ab plane": 0.32, "along c": 0.88}, "hole_density_of_states_mass_mₑ": 0.42, "effective_density_of_valence_states_at_300_K_per_cm3": 6.9e+18, "valence_top_at": "zone-boundary point k = (0, 0, 1)", "distance_to_the_next_valence_band_eV": 1.07}, "structure": {"cell": {"a": 7.812, "c": 7.887}, "sites": [["Tl", "4c", 0, 0.5, 0], ["Ba", "2a", 0, 0, 0], ["Sn", "2b", 0, 0, 0.5], ["Se", "8i", 0.1891, 0.1891, 0.3116]], "relaxed_in": "r²SCAN+rVV10", "starting_structure": "a calculated one, made by putting other elements into a structure from the Materials Project or the Crystallography Open Database and relaxing it with the learned potential PET-OMat"}, "ground_state": {"method": "r²SCAN+rVV10", "program": "dft", "energy_above_hull_meV_per_atom": 12, "magnetic_order": "none"}, "run_times": {"this_property": ["r²SCAN+rVV10 single point with band energies, 2 runs (8 atoms, 32 k-points): 9 s (bands at 1 k-point) and 13 s (bands at 30 k-points) on 4 vCPUs (AMD EPYC).", "r²SCAN+rVV10 single point with band energies, 5 runs (8 atoms, 32 k-points): from 11 s (bands at 94 k-points) to 35 s (bands at 252 k-points) on 16 vCPUs, summing to 1.9 min.", "BoltzTraP2, band interpolation and Boltzmann transport (8 atoms, 3 bands, 499 irreducible k-points): 9 s on 4 vCPUs (Intel Xeon).", "Together these used 33 vCPU-minutes."]}}